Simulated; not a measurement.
{"molecule": "Rh(CO)(NO)", "what": "The cross section and rate for the ionisation of carbonyl(nitrosyl)rhodium by electrons, with its polarisability, in the gas", "formula": "CNO2Rh", "ligands": {"CO": "carbonyl", "NO": "nitrosyl"}, "about": "Each species is calculated as one molecule in vacuum, in its lowest form found. Molecules are chosen to fill series, and some have never been made.", "series": ["The ions of M(CO)(NO), in the gas", "The ions of Rh(CO)L (L neutral), in the gas", "The ions of Rh(CO)ₙ(NO), in the gas"], "method": {"structure": "The lowest form found of the neutral, a singlet, from starts that the learned potential OrbMol-v2 proposed. It was relaxed in ωB97X-D3(BJ), in PySCF.", "cross_section": "The binary-encounter-Bethe (BEB) model of Kim and Rudd (Phys. Rev. A 50, 3954), a formula with no fitted constant, on the binding and kinetic energies of Hartree–Fock orbitals from PySCF 2.15.1. Those are in def2-TZVP. The level with the largest share (63%) of the orbital that ωB97X-D3(BJ)'s ion lacks is moved to ωB97M-V's vertical ionisation energy, as is any that lies above that, and the others keep Hartree–Fock's energies, which are often too deep. The rates depend strongly on those levels, so they're rougher than the peak. It's the total over all the ions that a collision gives, but leaves out excitation followed by autoionisation. Orbitals of like energies are listed together. Atoms beyond Ne have that basis uncontracted, and SBKJC core potentials, after Huo and Kim (Chem. Phys. Lett. 319, 576). Ionisation from those cores is left out.", "on_G₀W₀'s_levels": "The same sum, on ωB97X-D3(BJ)'s orbitals in that basis, with their binding energies from PySCF's G₀W₀ (density-fitted, by analytic continuation), and with no level moved. Each estimates a band of the photoelectron spectrum, without spin–orbit coupling, though beyond about 20 eV a real band often breaks up into satellites. Levels that DFT puts deeper than 40 eV only keep DFT's energies, and are marked so. A level's make-up is Löwdin's, in the free atoms' orbitals.", "dipole_and_polarisability": "ωB97M-V without its VV10 term, in PySCF, with all electrons in x2c-TZVPPall and diffuse functions. The polarisability is the electronic part alone, from the dipole in small static fields."}, "checks_against_measurements": ["On 1 measured peak cross section of a transition metal's compound, BEB on Hartree–Fock's levels is off by 0.30 Å² (2.0%), but that is too few to judge. BEB on G₀W₀'s levels is off by 9.7%.", "The rates, and the cross sections away from the peak, aren't checked.", "On 23 measured first photoelectron bands of transition metals' compounds (mostly closed shells), G₀W₀ is off by a mean of 0.25 eV (2.6%) and at most 0.7 eV, which passes the limit of 5% that was set beforehand. Their deeper levels aren't checked.", "On 16 measured polarisabilities (of hydrides, halides, three metallocenes and OsO4), ωB97M-V is off by a mean of 0.31 Å³ (3.6%), which passes the limit of 6% that was set beforehand, as do its trends. It had no case like this one, so this counts as unchecked."], "doubts": ["Some of these results are doubtful; see the notes after them."], "vertical_ionisation_energy_eV": {"ωB97M-V": 8.45, "PBE0-D3(BJ)": 8.59, "r²SCAN-D4": 8.69, "B2GP-PLYP-D3(BJ)": 9.04, "CCSD(T)": 8.82}, "Hartree–Fock_orbitals_[binding_eV,kinetic_eV,electrons]": [[9.2, 61.6, 2], [9.8, 64.5, 2, "moved to the ionisation energy"], [11.0, 70.8, 4], [11.5, 71.2, 2], [17.6, 52.5, 6], [18.0, 52.9, 2], [18.9, 54.3, 2], [19.7, 66.8, 2], [22.1, 69.1, 2], [25.7, 73.8, 2], [41.2, 77.8, 2], [42.6, 75.8, 2], [64.2, 64.4, 6], [101.5, 43.0, 2], [310.0, 436.2, 2], [428.1, 602.3, 2], [562.0, 794.5, 4]], "BEB_cross_section_Å²": {"10 eV": 0.271, "12 eV": 0.882, "15 eV": 2.04, "20 eV": 3.81, "30 eV": 6.99, "50 eV": 9.93, "70 eV": 10.9, "100 eV": 11.0, "200 eV": 9.42, "500 eV": 5.89, "1000 eV": 3.66}, "its_peak": {"eV": 90, "Å²": 11.1}, "BEB_rate_coefficient_for_Maxwellian_electrons_m³_per_s": {"kT = 2 eV": {"value": 4.3e-16, "with_the_methods'_highest_and_lowest_ionisation_energies": [3.6e-16, 4.3e-16]}, "kT = 3 eV": {"value": 2.8e-15, "with_the_methods'_highest_and_lowest_ionisation_energies": [2.5e-15, 2.8e-15]}, "kT = 5 eV": {"value": 1.6e-14, "with_the_methods'_highest_and_lowest_ionisation_energies": [1.5e-14, 1.6e-14]}, "kT = 10 eV": {"value": 7.4e-14, "with_the_methods'_highest_and_lowest_ionisation_energies": [7.1e-14, 7.4e-14]}}, "on_G₀W₀'s_levels": {"G₀W₀_levels_[binding_eV,kinetic_eV,electrons,make-up]": [[8.5, 62.2, 2, "57% Rh 4d"], [8.8, 64.9, 2, "62% Rh 4d"], [9.2, 71.0, 2, "89% Rh 4d"], [9.9, 70.1, 4, "74% Rh 4d, 20% O 2p"], [15.7, 54.3, 6, "53% O 2p, 27% C 2p"], [16.6, 54.6, 4, "47% O 2p, 42% N 2p"], [17.5, 67.9, 2, "45% O 2p, 23% N 2p"], [18.9, 67.7, 2, "46% O 2p, 23% C 2s"], [22.3, 75.2, 2, "37% N 2s, 22% O 2s"], [34.7, 78.9, 2, "58% O 2s"], [36.5, 77.1, 2, "46% O 2s, 26% N 2s"], [56.3, 65.1, 4, "100% Rh 4p", "DFT's"], [57.2, 64.5, 2, "97% Rh 4p", "DFT's"], [89.8, 43.7, 2, "97% Rh 4s", "DFT's"], [283.0, 435.4, 2, "99% C 1s", "DFT's"], [397.0, 601.5, 2, "100% N 1s", "DFT's"], [525.4, 793.7, 4, "100% O 1s", "DFT's"]], "BEB_cross_section_Å²": {"10 eV": 0.406, "12 eV": 1.4, "15 eV": 2.74, "20 eV": 5.11, "30 eV": 8.75, "50 eV": 11.9, "70 eV": 12.9, "100 eV": 12.9, "200 eV": 10.9, "500 eV": 6.71, "1000 eV": 4.15}, "its_peak": {"eV": 84, "Å²": 13.0}, "BEB_rate_coefficient_for_Maxwellian_electrons_m³_per_s": {"kT = 2 eV": 6.3e-16, "kT = 3 eV": 4e-15, "kT = 5 eV": 2.1e-14, "kT = 10 eV": 9.4e-14}, "agreement": "Its first level, at 8.49 eV, is within 1% of ωB97M-V's vertical ionisation energy without its spin–orbit shift. Its peak is 17% above that on Hartree–Fock's levels, and its rate at kT = 3 eV is 41% above theirs."}, "in_ωB97M-V": {"dipole_moment_D": 2.22, "mean_polarisability_Å³": 10.0}, "atoms_in_ωB97X-D3(BJ)_Å": "Rh 0.000 0.000 0.000; C -1.441 -0.822 0.885; O -2.220 -1.496 1.371; N 1.136 -1.151 -0.628; O 1.391 -2.271 -0.734", "notes_on_the_results": {"doubts": ["ωB97M-V is 0.37 eV from CCSD(T) for the vertical ionisation energy, so the main value is unsure.", "In the reference determinant of CCSD(T), Rh(CO)(NO)⁺ at the neutral's structure is a mixture of spins (⟨S²⟩ is 1.00, against 0.75 for a pure doublet), which makes CCSD(T) less sure."]}, "run_times": ["ωB97X-D3(BJ) relaxations of a neutral species, with its vibrations, and its single points in four functionals and with spin–orbit coupling, and its ions at that structure, its Hartree–Fock orbitals and its dipole in small fields, in PySCF (5 atoms): 759 s on 4 vCPUs (AMD EPYC).", "a repeat of a neutral's Hartree–Fock orbitals, in PySCF (5 atoms): 10 s on 16 vCPUs (AMD EPYC).", "ωB97X-D3(BJ) single points of a neutral and its cation, with the neutral's Hartree–Fock orbitals and G0W0 levels, in PySCF (5 atoms): 20 s on 4 vCPUs (AMD EPYC)."]}